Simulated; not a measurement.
{"material": "amorphous Hf₂Si₂O₅N₂", "defect": "S in place of O", "method": "These results are calculated by density functional theory, in the hybrid HSE06 unless a key names another functional. The film is modelled by 6 periodic cells, with no surface, which were chosen from 12 for a low energy, a wide gap and few dangling bonds. First the learned potential PET-MAD-S 1.6 quenched them from the melt at about 70 K/ps, with springs to keep hot anions from pairing. r²SCAN then aged each by keeping whichever of over 100 local disturbances lowered it, and r²SCAN+rVV10 relaxed it to zero stress. Plain r²SCAN then relaxed its atoms once more. Each site is a random O atom of a cell. The film only relaxes about the defect, and isn't melted or annealed with it, so an impurity that was there during growth may be bonded otherwise. Our plane-wave PAW DFT code relaxed each charge at fixed volume and spin, first in r²SCAN (500 eV) from distorted starts and from the neighbouring charges' structures, and then in HSE06 (450 eV) from the best of those, at Γ. Spin–orbit coupling and zero-point motion are left out. Charged cells have Kumagai and Oba's correction, and vertical levels that of Gake et al., both in our own code, with the film's dielectric constants from perturbation theory in r²SCAN, at Γ in one to three of its cells.", "known_error": "In our tests, mostly on vacancies, H and main-group guests in oxides and nitrides, a site's thermodynamic level in HSE06 moved by 0.05 eV in VASP at the same structures (root mean square), by 0.2 in a cell four times as large, and by 0.2 with 60% more starts, which moved a mean of six sites by 0.1. Most hardly moved, and a few by 1 eV or more. Those starts moved HSE06's vertical levels by 0.4 eV, and formation energies in both HSE06 and r²SCAN by 0.2, apart from two sites in Si₃N₄. Where we compared them, HSE06's gaps of such cells lay from about 1.5 eV under measured ones (SiO₂ and AlN) to about 1 over (Nb₂O₅), so whether a level near an edge is in a real film's gap isn't settled.", "check_against_measurements": "We found no measured level of an identified defect in an amorphous nitride. In HSE06, eleven vertical levels in amorphous oxides were 0.9 eV from measured absorption, photoemission and detrapping energies (root mean square), which misses our bar of 0.6, though an absorption also has the attraction that these leave out. The error in a change was 1.2 eV, against 2.1 for predicting none. HSE06's thermodynamic levels in two silicate glasses failed against redox potentials in melts: under 80% of pairs were in order, and changes were worse than predicting none. A melt compensates each charge and these cells don't, and the errors follow the defect's charge, by about 1 eV for each unit.", "definitions": "A level is the Fermi level at which two relaxed charges are equal in energy, whatever barrier lies between them. A vertical level keeps the atoms of its first charge, and has no attraction between electron and hole. Each method's edges are its own highest filled and lowest empty levels of the same cell with nothing added. They can be tail states, and they and the film's own traps can lie on the miscoordinated atoms that a fast quench leaves. U is the level at which a charge gains an electron less that at which it loses one. It is given only at sites where every carrier is on or beside the defect, so its mean needn't be the difference of the mean levels. A carrier counts as spread if under about half of it lies in a sphere of 15 atoms' volume. So small a cell can't hold a shallow, hydrogen-like state. A state with no unpaired electron is spin-restricted. Each method has its own state of each charge, which is the lowest that it found, except that one with a spread carrier has to be 0.7 eV lower to count, and one with a carrier trapped elsewhere 0.5 eV. Charges that weren't tried can be lower, as the film itself can trap further carriers. A bond is any contact within 0.45 Å of the covalent radii's sum that no third atom bridges at over 80°. Formation energies have the Fermi level at the method's own valence edge, and exchange atoms with orthorhombic S₈ and O₂ molecules. They leave out what the glass itself gained, where undoing the defect shows a gain. An atom's spin or share is that in its Voronoi cell.", "charges_tried": ["+2", "+1", "0", "−1"], "site": "6 of 6", "place_angstrom": [5.93, 1.95, 5.16], "bonds_of_the_O_that_was_there_in_r2scan": "Si at 1.60, Hf at 1.92 Å", "the_host_cells_atoms_by_number_of_bonds_in_r2scan": {"Hf": {"5": 5, "6": 11, "7": 4}, "N": {"3": 12, "4": 8}, "O": {"2": 18, "3": 31, "4": 1}, "Si": {"4": 18, "5": 2}}, "structure_before_relaxing_made_from_the_r2scan_host": {"lattice_angstrom": [[11.024, -0.077, -0.093], [-0.079, 11.324, 0.432], [-0.09, 0.417, 10.899]], "positions_angstrom": {"Hf1": [6.09, 1.53, 8.98], "Hf2": [8.43, 10.49, 3.09], "Hf3": [1.58, 3.59, 2.9], "Hf4": [5.06, 10.51, 1.46], "Hf5": [4.3, 9.34, 9.01], "Hf6": [10.62, 0.95, 1.78], "Hf7": [9.83, 2.17, 5.11], "Hf8": [8.04, 10.81, 10.85], "Hf9": [10.64, 4.67, 10.72], "Hf10": [9.04, 4.27, 2.69], "Hf11": [8.97, 3.08, 8.25], "Hf12": [4.2, 6.08, 1.06], "Hf13": [1.22, 7.35, 8.74], "Hf14": [5.39, 2.86, 1.69], "Hf15": [4.66, 0.62, 5.71], "Hf16": [7.58, 7.58, 1.77], "Hf17": [5.88, 6.02, 4.32], "Hf18": [6.83, 9.03, 6.54], "Hf19": [0.62, 0.16, 7.28], "Hf20": [3.32, 4.26, 9.53], "N21": [4.47, 4.18, 0.36], "N22": [9.35, 8.42, 0.52], "N23": [6.38, 4.64, 5.89], "N24": [2.34, 3.89, 4.8], "N25": [6.11, 8.58, 8.34], "N26": [2.77, 8.55, 7.94], "N27": [10.35, 4.59, 8.78], "N28": [3.22, 1.87, 6.71], "N29": [10.28, 10.21, 2.36], "N30": [0.1, 7.03, 10.56], "N31": [4.55, 11.36, 8.29], "N32": [3.53, 11.46, 4.35], "N33": [8.59, 0.63, 0.89], "N34": [2.95, 11.33, 1.57], "N35": [6.99, 7.4, 5.27], "N36": [7.08, 9.57, 1.71], "N37": [0.62, 6.29, 7.1], "N38": [1.99, 0.59, 9.16], "N39": [8.11, 6.02, 3.23], "N40": [8.09, 1.12, 8.86], "O41": [8.86, 3.36, 10.31], "O42": [8.59, 8.53, 3.56], "O43": [5.82, 3.94, 3.45], "O44": [9.76, 11.42, 6.86], "O45": [5.31, 10.02, 5.45], "O46": [4.89, 7.45, 10.23], "O47": [0.99, 9.53, 0.45], "O48": [0.25, 1.16, 10.98], "O49": [2.34, 5.95, 9.48], "O50": [0.98, 5.07, 1.56], "O51": [7.14, -0.26, 6.49], "O52": [7.63, 3.17, 1.69], "O53": [4.08, 6.22, 5.09], "O54": [8.42, 1.95, 6.56], "O55": [4.57, 9.25, 2.95], "O56": [1.57, 3.82, 7.44], "O57": [10.68, 3.61, 3.78], "O58": [8.69, 10.21, 8.87], "O59": [9.91, 6.76, 5.06], "O60": [10.83, 1.75, 8.39], "O61": [9.41, 0.84, 3.57], "O62": [9.27, 7.57, 8.9], "O63": [6.63, 5.94, 8.47], "O64": [1.45, 6.4, 4.51], "O65": [0.75, 8.58, 5.9], "O66": [3.11, 8.83, 5.13], "O67": [4.48, 4.62, 7.97], "O68": [1.47, 3.31, 10.19], "O69": [11.08, 9.4, 8.26], "O70": [7.42, 7.37, 10.6], "O71": [0.76, 1.85, 5.85], "O72": [6.83, 3.38, 8.17], "O73": [10.47, 2.99, 1.45], "O74": [3.44, 2.48, 2.37], "O75": [6.36, 2.54, 10.73], "O76": [8.83, 8.86, 6.69], "O77": [1.34, 1.47, 2.88], "O78": [6.04, 11.15, 10.55], "O79": [9.16, 5.91, 11.56], "O80": [8.17, 3.26, 4.29], "O81": [3.55, 10.05, 10.79], "O82": [10.08, 3.82, 6.45], "O83": [5.72, 6.71, 2.21], "O84": [4.07, 2.23, 9.29], "O85": [0.35, 7.68, 2.18], "O86": [5.6, 0.86, 1.91], "O87": [3.16, 5.25, 2.84], "O88": [2.58, 7.16, 0.89], "O89": [2.0, 10.73, 6.64], "Si90": [8.4, 0.37, 7.3], "Si91": [9.38, 7.33, 10.55], "Si92": [3.4, 1.16, 8.24], "Si93": [4.08, 9.84, 4.34], "Si94": [0.16, 4.71, 7.44], "Si95": [0.42, 7.02, 5.6], "Si96": [2.19, 9.13, 6.43], "Si97": [6.04, 4.7, 7.55], "Si98": [2.03, 2.91, 6.14], "Si99": [2.28, 10.51, 0.27], "Si100": [2.82, 5.51, 4.44], "Si101": [0.88, 1.87, 9.71], "Si102": [1.08, 6.67, 1.13], "Si103": [9.5, 8.98, 8.13], "Si104": [6.31, 7.25, 9.37], "Si105": [10.78, 8.97, 1.37], "Si106": [2.92, 0.9, 2.57], "Si107": [7.98, 2.14, 0.44], "Si108": [8.48, 7.16, 4.46], "Si109": [6.6, 3.36, 4.82], "S110": [5.93, 1.95, 5.16]}}, "gap_in_hse06_ev": 4.27, "gap_in_r2scan_ev": 3.34, "levels": [{"charges": "+2/+1", "above_valence_edge_in_hse06_ev": 1.94, "below_conduction_edge_in_hse06_ev": 2.33, "above_valence_edge_in_r2scan_ev": 1.12, "notes_on_hse06": ["Here a carrier lies mainly on the film's atoms beyond the defect's first neighbours at charge +2, in a trap that the film has anyway or that the defect made."]}, {"charges": "+1/0", "above_valence_edge_in_hse06_ev": 0.66, "below_conduction_edge_in_hse06_ev": 3.61, "above_valence_edge_in_r2scan_ev": 0.08}, {"charges": "0/−1", "above_valence_edge_in_hse06_ev": 3.62, "below_conduction_edge_in_hse06_ev": 0.66, "above_valence_edge_in_r2scan_ev": 2.97, "notes_on_hse06": ["Here a carrier lies mainly on the film's atoms beyond the defect's first neighbours at charge −1, in a trap that the film has anyway or that the defect made."]}, {"charges": "+2/0", "above_valence_edge_in_hse06_ev": 1.3, "below_conduction_edge_in_hse06_ev": 2.97, "above_valence_edge_in_r2scan_ev": 0.6, "notes_on_hse06": ["Here a carrier lies mainly on the film's atoms beyond the defect's first neighbours at charge +2, in a trap that the film has anyway or that the defect made."]}], "vertical_levels": [{"from_charge": "+1", "to_charge": "0", "above_valence_edge_in_hse06_ev": 1.78, "below_conduction_edge_in_hse06_ev": 2.5}], "states_in_hse06": [{"charge": "+2", "unpaired_electrons": 0, "carriers": "some trapped elsewhere in the film", "lowest_of_the_charges_tried_at_fermi_levels": "below 1.30 eV", "formation_energy_in_r2scan_ev": 2.94, "correction_included_in_hse06_ev": 0.69, "bonds_of_the_added_S": "Si at 2.07, Hf at 2.44, Hf at 3.00 Å", "new_bonds_between_anions": ["N23–N35 at 1.50 Å"], "trapped_pairs": [{"what": "two holes, in a new bond", "mainly_on": [{"atom": "N23", "from_the_added_atom_angstrom": 3.1, "bonds": "N at 1.50, Si at 1.77, Si at 1.83, Hf at 2.35 Å"}, {"atom": "N35", "from_the_added_atom_angstrom": 4.6, "bonds": "N at 1.50, Si at 1.77, Hf at 2.19, Hf at 2.62 Å"}]}], "other_minima": [{"uncorrected_energy_over_this_in_hse06_ev": 0.25, "unpaired_electrons": 0}, {"uncorrected_energy_over_this_in_hse06_ev": 1.12, "unpaired_electrons": 0, "carriers": "on or beside the defect"}], "unpaired_electrons_tried_in_either_method": [0, 2], "starts": {"HSE06": 3, "r²SCAN": 19}, "largest_force_ev_per_angstrom": 0.023, "relaxed_positions_of_atoms_that_moved_over_0.15_angstrom": {"Hf1": [6.13, 1.59, 8.84], "Hf2": [8.27, 10.48, 3.22], "Hf3": [1.44, 3.46, 2.85], "Hf7": [9.77, 2.31, 5.02], "Hf9": [10.79, 4.62, 10.7], "Hf10": [9.06, 4.43, 2.55], "Hf12": [4.15, 6.12, 0.88], "Hf15": [4.1, 0.51, 5.79], "Hf16": [7.49, 7.59, 1.62], "Hf17": [5.32, 6.05, 4.04], "Hf19": [0.76, 0.22, 7.22], "N23": [6.55, 5.23, 5.87], "N28": [2.76, 1.73, 6.94], "N29": [10.1, 10.09, 2.54], "N35": [6.87, 6.65, 5.47], "N37": [0.47, 6.44, 7.11], "N38": [1.97, 0.49, 9.28], "N39": [8.18, 6.24, 3.06], "O42": [7.87, 8.7, 4.33], "O43": [5.77, 4.09, 3.51], "O44": [9.9, 11.21, 6.98], "O45": [5.2, 10.07, 5.58], "O47": [0.96, 9.52, 0.66], "O48": [0.1, 1.12, 10.97], "O50": [1.17, 5.05, 1.59], "O51": [7.35, -0.39, 6.49], "O53": [3.91, 6.04, 5.4], "O54": [8.63, 1.85, 6.58], "O55": [4.76, 9.3, 2.98], "O56": [1.52, 4.0, 7.33], "O57": [10.62, 3.74, 3.73], "O58": [8.8, 10.19, 8.97], "O59": [9.82, 6.87, 4.98], "O63": [6.67, 6.09, 8.49], "O64": [1.32, 6.29, 4.55], "O65": [0.77, 8.62, 5.74], "O66": [3.16, 8.74, 4.99], "O69": [11.17, 9.26, 8.31], "O70": [7.27, 7.39, 10.64], "O71": [0.62, 1.88, 5.75], "O72": [7.05, 3.59, 8.09], "O73": [10.62, 2.96, 1.48], "O76": [8.81, 8.66, 6.85], "O80": [8.18, 3.53, 4.29], "O83": [5.61, 6.76, 2.1], "O87": [3.42, 5.5, 3.04], "O88": [2.59, 7.25, 1.02], "O89": [2.15, 10.66, 6.52], "Si90": [8.56, 0.28, 7.35], "Si91": [9.56, 7.31, 10.63], "Si92": [3.34, 1.13, 8.41], "Si96": [2.24, 9.03, 6.3], "Si97": [6.13, 4.86, 7.61], "Si98": [1.86, 2.93, 6.15], "Si100": [2.69, 5.44, 4.54], "Si105": [10.72, 8.9, 1.51], "Si108": [8.3, 7.08, 4.52], "Si109": [6.7, 3.78, 4.85], "S110": [5.82, 2.24, 5.92]}}, {"charge": "+1", "unpaired_electrons": 1, "carriers": "on or beside the defect", "formation_energy_in_r2scan_ev": 4.07, "correction_included_in_hse06_ev": 0.23, "bonds_of_the_added_S": "Si at 2.14, Hf at 2.55 Å", "atoms_with_most_spin": [{"atom": "S110", "spin": 0.66}, {"atom": "O51", "spin": 0.16, "from_the_added_atom_angstrom": 2.5, "bonds": "Si at 1.63, Hf at 2.07 Å"}], "other_minima": [{"uncorrected_energy_over_this_in_hse06_ev": -0.19, "unpaired_electrons": 1, "carriers": "some trapped elsewhere in the film"}], "unpaired_electrons_tried_in_either_method": [1], "starts": {"HSE06": 2, "r²SCAN": 14}, "largest_force_ev_per_angstrom": 0.027, "relaxed_positions_of_atoms_that_moved_over_0.15_angstrom": {"Hf15": [4.1, 0.45, 5.82], "N28": [3.08, 1.89, 6.87], "O45": [5.15, 9.96, 5.62], "O80": [8.28, 3.39, 4.28], "S110": [6.29, 1.31, 4.83]}}, {"charge": "0", "unpaired_electrons": 0, "lowest_of_the_charges_tried_at_fermi_levels": "above 1.30 eV and below 3.62 eV", "formation_energy_in_r2scan_ev": 4.15, "bonds_of_the_added_S": "Si at 2.05, Hf at 2.46 Å", "unpaired_electrons_tried_in_either_method": [0], "starts": {"HSE06": 1, "r²SCAN": 11}, "largest_force_ev_per_angstrom": 0.034, "relaxed_positions_of_atoms_that_moved_over_0.15_angstrom": {"Hf2": [8.31, 10.63, 3.19], "Hf7": [9.83, 2.37, 5.03], "Hf8": [8.16, 10.88, 10.97], "Hf10": [9.1, 4.49, 2.61], "Hf15": [4.23, 0.53, 5.75], "Hf16": [7.46, 7.59, 1.62], "N28": [3.03, 1.86, 6.86], "N29": [10.1, 10.24, 2.29], "N33": [8.55, 0.77, 0.96], "N39": [8.21, 6.35, 3.12], "O42": [8.5, 8.98, 4.17], "O43": [5.86, 4.12, 3.36], "O44": [9.86, 11.23, 7.0], "O45": [5.16, 10.02, 5.61], "O51": [7.26, -0.34, 6.69], "O54": [8.63, 1.87, 6.58], "O57": [10.71, 3.78, 3.73], "O58": [8.83, 10.22, 9.03], "O76": [8.81, 8.77, 6.86], "O80": [8.25, 3.56, 4.26], "O86": [5.55, 0.87, 1.77], "O89": [2.15, 10.71, 6.6], "Si90": [8.54, 0.31, 7.4], "Si108": [8.44, 7.37, 4.51], "Si109": [6.65, 3.49, 4.69], "S110": [6.23, 1.48, 4.68]}}, {"charge": "−1", "unpaired_electrons": 1, "carriers": "some trapped elsewhere in the film", "lowest_of_the_charges_tried_at_fermi_levels": "above 3.62 eV", "formation_energy_in_r2scan_ev": 7.12, "correction_included_in_hse06_ev": 0.04, "bonds_of_the_added_S": "Si at 2.04, Hf at 2.42 Å", "shortest_new_or_shortened_unbridged_contacts_between_the_films_cations": ["Hf2–Hf18 at 3.80 Å"], "atoms_with_most_spin": [{"atom": "Hf2", "spin": 0.46, "from_the_added_atom_angstrom": 3.9, "bonds": "O at 2.04, N at 2.11, N at 2.13, O at 2.20, N at 2.35, Hf at 3.80 Å"}, {"atom": "Hf18", "spin": 0.18, "from_the_added_atom_angstrom": 3.9, "bonds": "O at 2.00, N at 2.05, O at 2.09, N at 2.11, O at 2.16, Hf at 3.80 Å"}], "other_minima": [{"uncorrected_energy_over_this_in_hse06_ev": 0.16, "unpaired_electrons": 1}], "unpaired_electrons_tried_in_either_method": [1], "starts": {"HSE06": 4, "r²SCAN": 17}, "largest_force_ev_per_angstrom": 0.041, "relaxed_positions_of_atoms_that_moved_over_0.15_angstrom": {"Hf1": [6.16, 1.41, 8.86], "Hf2": [8.32, 10.47, 3.21], "Hf15": [4.11, 0.52, 5.76], "Hf18": [6.88, 9.21, 6.49], "N28": [2.91, 1.82, 6.91], "N32": [3.37, 11.38, 4.27], "N37": [0.5, 6.39, 7.14], "N40": [8.22, 1.17, 9.0], "O42": [8.66, 8.47, 3.42], "O44": [9.85, 11.3, 7.01], "O45": [5.07, 10.04, 5.66], "O51": [7.15, -0.24, 6.97], "O54": [8.58, 1.87, 6.65], "O56": [1.5, 3.96, 7.38], "O58": [8.88, 10.24, 9.04], "Si90": [8.56, 0.34, 7.49], "Si92": [3.37, 1.14, 8.39], "S110": [6.15, 1.49, 4.91]}}]}